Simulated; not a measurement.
{"formula": "Pt4Sn12Bi", "space_group": "Im-3", "property": "Mössbauer parameters", "of": {"nucleus": "119Sn"}, "method": {"name": "r²SCAN", "program": "dft", "known_error": "In our tests its isomer shifts missed 27 measured ones by 0.12 mm/s on average, and its splittings were typically a quarter off, and too large for tin(II)."}, "notes": ["The parameters are for atoms at rest. Velocities are for the γ ray of 23.87 keV. The splitting has the sign of eQVzz, for the excited level's tabulated quadrupole moment Q of −132 mb (Stone, IAEA, INDC(NDS)-0833, 2021).", "The isomer shift is against CaSnO₃ or SnO₂, from the density at the nucleus by a straight line that is fitted to the measured shifts of 27 sites. How well it ranks similar crystals hasn't been tested.", "Spin–orbit coupling is left out, which can move the gradients at and beside Pt, Sn and Bi. In our tests it moved some heavy elements' by next to nothing, and Bi's in Bi₂Se₃ by over half.", "Where the asymmetry is near 1, the signs and Vzz's axis say little.", "The remaining notes are on the crystal's structure and ground state.", "r²SCAN puts grey tin, the reference for Sn, about 0.1 eV per atom too far below white tin, the metal (against the real difference in Mehl et al., arXiv:2010.07168). So a metal's formation energy can be about 0.1 eV too high for each Sn atom, as our fit to measured intermetallics also finds, with a wide scatter. That changes its energy above the hull only where elemental Sn is a competing phase."], "values": {"sites": {"Sn": {"isomer_shift_mm_per_s": 2.33, "quadrupole_splitting_mm_per_s": -1.38, "Vzz_1e21_V_per_m2": 14.6, "asymmetry": 0.95, "Vzz_axis": "at 81° to its shortest bond (to Pt)"}}}, "structure": {"cell": {"a": 9.526}, "sites": [["Pt", "8c", 0.25, 0.25, 0.25], ["Sn", "24g", 0, 0.1547, 0.3345], ["Bi", "2a", 0, 0, 0]], "relaxed_in": "r²SCAN", "starting_structure": "a calculated one from the Alexandria database"}, "ground_state": {"method": "r²SCAN", "program": "dft", "energy_above_hull_meV_per_atom": 89, "magnetic_order": "none"}, "notes_on_the_results": {"notes": ["By Löwdin's projections, Sn's valence shell holds 1.57 s and 2.46 p electrons, of which the p orbital along the axis of Vzz holds 0.75 electrons, and the two across it 0.86 each on average. These counts move charge from anions to cations, so they compare only between sites with like neighbours, and to about 0.03 electron. In our tests an imbalance of under 0.2 electron followed the gradient poorly. In a few test crystals an s electron was worth about +3.6 mm/s of shift, and a p electron −0.4."]}, "run_times": {"this_property": ["r²SCAN single point with electric field gradients (17 atoms, 8×8×8 k-mesh): 20 s on 16 vCPUs (Intel Xeon).", "r²SCAN single point with electric field gradients (17 atoms, 6×6×6 k-mesh): 43 s on 4 vCPUs (Intel Xeon).", "r²SCAN single point (17 atoms, 6×6×6 k-mesh): 60 s on 4 vCPUs (Intel Xeon).", "Together these used 12 vCPU-minutes."]}}